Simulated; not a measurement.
{"formula": "ThS", "space_group": "Fm-3m", "property": "relaxed structure and ground state", "method": {"name": "LDA", "program": "dft", "in_general": "The crystal is relaxed with density functional theory in a plane-wave PAW code, using LDA, the local density approximation, with spin. DFT starts from a learned potential's guess (PET-MAD or PET-OMat) where that lies near the starting structure, and from the starting structure too where the guess goes far. A few collinear magnetic orders are tried wherever a moment survives, and the relaxation keeps the starting symmetry unless such an order lowers it. All this is at 0 K, for perfectly ordered crystals, without zero-point energy, spin–orbit coupling, a Hubbard U or long-range dispersion forces.", "caveats": ["Its PAW files were made for PBE, and in tests two programs' LDA formation energies typically differed by 0.01 eV per atom, and by 0.02 in oxides."]}, "notes": ["Thorium has no stable isotope, so this crystal is radioactive."], "structure": {"cell": {"a": 5.627}, "sites": [["Th", "4a", 0, 0, 0], ["S", "4b", 0.5, 0.5, 0.5]], "relaxed_in": "LDA", "starting_structure": "a measured one from the Crystallography Open Database", "before_relaxation": {"space_group": "Fm-3m", "cell": {"a": 5.671}, "sites": [["Th", "4a", 0, 0, 0], ["S", "4b", 0.5, 0.5, 0.5]]}}, "values": {"volume_Å3_per_atom": 22.28, "density_g_per_cm3": 9.84, "formation_energy_eV_per_atom": -2.014, "band_gap_eV": 0.0, "magnetic_order": "none"}, "measured": ["Measured at an unlisted temperature: a = 5.671 Å (Lovell et al., Journal of Nuclear Materials 39, 303, 1971; COD 1538652). The relaxed volume is 2.3% smaller."], "notes_on_the_results": {"notes": ["Relaxed ThS: space group Fm-3m, 2 atoms in the primitive cell, 22.28 Å³ per atom, 9.84 g/cm³", "Neighbours: Th has 6 S at 2.81 Å and 12 Th at 3.98 Å [ThS₆ octahedron]. S has 6 Th at 2.81 Å.", "Formation energy: −2.014 eV per atom, from fcc Th (space group Fm-3m) and orthorhombic S₈ (space group Fddd).", "Magnetism: no moments. No lower state came from starting with parallel spins.", "Band gap (LDA): none, so it is a metal. The density of states at the Fermi level, averaged over about 0.1 eV, is 0.62 per eV per atom."]}, "run_times": {"this_calculation": ["LDA single point, 4 runs (2 atoms): from 4 s (11×11×11 k-mesh, light settings) to 5 s (11×11×11 k-mesh, spin-polarised, light settings) on 4 vCPUs (Intel Xeon), summing to 18 s.", "LDA relaxation, 2 runs (2 atoms): 5 s (2,000 k-points, 4 steps) and 8 s (17×17×17 k-mesh, 3 steps) on 4 vCPUs (Intel Xeon).", "LDA single point with band energies (2 atoms, 1,024 k-points, bands at 177 k-points): 5 s on 4 vCPUs (Intel Xeon).", "Together these used 2.4 vCPU-minutes."]}}